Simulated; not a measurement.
{"formula": "Ag4ZrS4", "space_group": "I-42m", "property": "electric field gradients and quadrupole couplings", "method": {"name": "r²SCAN", "program": "dft", "known_error": "In our tests on 74 crystals, 83 quadrupole couplings of various elements lay typically 10% from the measured ones, and within 25% four times in five, though small ones can be far off."}, "notes": ["The gradients are for atoms at rest. Vzz is the tensor's principal value of largest size. A coupling is the size of eQVzz/h, for the isotope's tabulated quadrupole moment Q (Stone, IAEA, INDC(NDS)-0833, 2021). A site's number counts its element's sites in the structure's order.", "The remaining notes are on the crystal's structure and ground state.", "r²SCAN puts Cu's and Ag's filled d levels too high, so such a compound's gap is typically 0.6 to 1.1 eV too narrow, and can close."], "structure": {"cell": {"a": 6.127, "c": 11.105}, "sites": [["Ag", "4c", 0, 0.5, 0], ["Ag", "4e", 0, 0, 0.2829], ["Zr", "2a", 0, 0, 0], ["S", "8i", 0.2294, 0.2294, 0.1262]], "relaxed_in": "r²SCAN", "starting_structure": "a calculated one from the Alexandria database"}, "values": {"sites": {"Ag1": {"Vzz_1e21_V_per_m2": -3.33, "asymmetry": 0.0}, "Ag2": {"Vzz_1e21_V_per_m2": -4.3, "asymmetry": 0.12}, "Zr": {"Vzz_1e21_V_per_m2": 2.21, "asymmetry": 0.0, "isotope": "91Zr", "quadrupole_coupling_size_MHz": 9.39, "highest_NQR_line_MHz": 2.82}, "S": {"Vzz_1e21_V_per_m2": -2.04, "asymmetry": 0.11, "Vzz_axis": "at 19° to its shortest bond (to Zr)", "isotope": "33S", "quadrupole_coupling_size_MHz": 3.42, "highest_NQR_line_MHz": 1.71}}}, "ground_state": {"method": "r²SCAN", "program": "dft", "energy_above_hull_meV_per_atom": 51, "magnetic_order": "none"}, "notes_on_the_results": {"notes": ["Among the atoms of S, Vzz lies along 4 different directions.", "By Löwdin's projections, S's p orbital along the axis of Vzz holds 1.59 electrons, and the two across it 1.63 each on average. These counts move charge from anions to cations, so they compare only between sites with like neighbours, and to about 0.03 electron. In our tests an imbalance of under 0.2 electron followed the gradient poorly."]}, "run_times": {"this_property": ["r²SCAN single point with electric field gradients (9 atoms, 200 k-points): 15 s on 4 vCPUs (AMD EPYC).", "r²SCAN single point (9 atoms, 200 k-points): 18 s on 4 vCPUs (AMD EPYC).", "Together these used 2.2 vCPU-minutes."]}}